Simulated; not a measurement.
{"formula": "MgRhAu2", "space_group": "P4/mmm", "property": "optical response and colour of a metal", "method": {"name": "r²SCAN", "program": "dft", "known_error": "In our tests on 21 metals, its reflectance near 633 nm missed the measured one by 4 percentage points in the median, but by 19 to 28 in copper, TiN and AuAl₂, and in an earlier test by 38 in VN."}, "notes": ["The spectrum is that of independent particles, without local fields or spin–orbit coupling. The free electrons' damping isn't calculated, but taken as 0.1 eV. The transitions between bands are smeared by 0.1 eV, and their lifetimes, which would smooth peaks and dips, are left out.", "A reflectance is a flat surface's at normal incidence, and the colour is that of its mirror reflection in daylight. They and ε are means over polarisations. The film is free-standing and has that mean ε, and the sunlight is AM1.5G. The sphere is far smaller than the wavelength, and a value for a range is a mean over photon energy.", "r²SCAN puts the filled d bands of Au too high, so any transitions from them begin too low, in a true metal by some tenths of an eV.", "The lowest plasmon is taken as the first energy at which ε₁ rises through zero with an ε₂ under 2, or under 5 if that zero is sharp."], "values": {"unscreened_plasma_energy_of_free_electrons_eV": 5.4, "polarisation_of_plasmon_and_onset": "none, as they are those of the mean ε", "lowest_plasmon_eV": null, "interband_onset_eV": null, "reflectance_percent": {"450 nm": 54, "550 nm": 57, "633 nm": 58, "650 nm": 58}, "permittivity_at_633_nm": {"ε1": -3.4, "ε2": 20}, "interband_ε2": {"0.5 eV": 61, "0.75 eV": 42, "1 eV": 30, "1.25 eV": 22, "1.5 eV": 19, "2 eV": 20, "3 eV": 11, "5 eV": 5.3}, "plasmonic_quality_−ε1/ε2_at_633_nm": 0.17, "colour_CIELAB": {"L*": 80, "a*": 1, "b*": 4, "C*": 4}, "sunlight_absorbed_by_an_opaque_piece_percent": 36, "daylight_through_a_10_nm_film_percent": 26, "width_of_hyperbolic_range_eV": 0.0, "absorption_of_a_small_sphere_in_water_um2_per_um3": {"400 to 700 nm": 18, "700 to 1350 nm": 5.4}, "mean_interband_ε2_from_800_to_2500_nm": 32}, "structure": {"cell": {"a": 3.998, "c": 4.02}, "sites": [["Mg", "1a", 0, 0, 0], ["Rh", "1c", 0.5, 0.5, 0], ["Au", "2e", 0, 0.5, 0.5]], "relaxed_in": "r²SCAN", "starting_structure": "a calculated one from the Alexandria database"}, "ground_state": {"method": "r²SCAN", "program": "dft", "energy_above_hull_meV_per_atom": 24, "magnetic_order": "none"}, "notes_on_the_results": {"notes": ["The mean ε₁ first rises through zero at 8.45 eV, but with an ε₂ of 2.9 that is too damped to count as a plasmon. With such a loss a zero counts only if its width is under a fifth of its energy, and this one's width is 6.59 eV. The mean ε has no plasmon up to 24 eV.", "The mean ε₂ of the transitions between bands is already over 1 at 0.3 eV, the lowest energy that is looked at, so no onset is given.", "At 633 nm, by axis, ε is −5.3 + 15i across c and 0.51 + 29i along c.", "The absorption of a small sphere of it in water has no strong, clear peak between 0.5 and 5 eV, but rises to 92 μm² per μm³ by 5 eV. The sphere's plasmon needs ε₁ near −3.5 and a small ε₂.", "From 1.31 eV to 1.97 eV, ε₁ is negative for one polarisation and positive for another, and that is the widest of several such stretches. But to count as hyperbolic it has to be larger in size than ε₂ in both, and no such range is 0.05 eV wide. Within that stretch it comes nearest at 1.54 eV, where ε is −13 + 18i across c and 3.9 + 23i along c."]}, "run_times": {"this_property": ["r²SCAN single point with independent-particle optics (4 atoms, 896 k-points, 448-point k-mesh for the optics, 60 bands, k·p interpolation between the k-points): 38 s on 4 vCPUs (AMD EPYC)."]}}